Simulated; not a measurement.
{"material": "amorphous Ta₀.₆Ba₀.₄O₁.₉ on GaN", "family": "amorphous insulators on GaN and silicon carbide", "design": {"channel": "GaN", "host": "Ta", "guest": "Ba", "share": 0.4, "nitrogen": 0}, "what": "one periodic stack of amorphous Ta₀.₆Ba₀.₄O₁.₉ and GaN(0001), with two interfaces", "formula": "Ba13Ga120Ta20H18N120O72", "method": "Quenched from the melt with the learned potential PET-MAD, and partly relaxed in r²SCAN with the channel's inner planes held. The barriers use this stack's line-up, HSE06 edges for the channel, and dielectric-dependent PBE0 edges for the vibrating glass. The channel is two mirrored halves, whose backs are capped with hydrogen and face each other across a gap.", "check_against_measurements": {"summary": "Barriers for holes were compared with 18 photoemission values from three groups, mostly of simple oxides on GaN. A change of insulator within one group's values was 0.63 eV off, against 1.03 eV for predicting no change, but among the metal oxides alone it was hardly better than predicting no change. Barriers for electrons failed the same check (1.6 eV off, no better than no change), and oxynitrides, the interface's own dipole and the other properties are unchecked.", "properties": {"barrier for holes": {"bar": "missed, with an error in a change of 0.63 eV, where 0.5 was allowed and predicting no change gives 1.03", "least_change_taken_as_resolved": "0.65 eV"}}, "failed": {"barrier for electrons": "an error in a change of 1.63 eV, against a bar of 0.50 and 1.60 for predicting no change"}}, "known_limit": "Against 12 measured cases on GaN and SiC, ten of this method's conduction edges were within about 0.8 eV, as often high as low. MgO's was about 3 eV too low, and that of an oxide of Al and Ti 1.5 eV too high. So a change in the barrier for electrons between insulators was no better than predicting none.", "caveats": ["By our own rule, a cell is partly crystallised if its cations' strongest Bragg peak is over half a perfect crystal's. Glassy ones have 0.15 to 0.4 of it, and some lie between.", "The hybrid's gaps of these glasses can miss those of real films by about 2 eV either way. Silica's is 9.9 eV against a measured 8.9 (Afanas'ev and Stesmans, 2000), and MgO's barriers on GaN are 2.3 eV for holes and 0.1 for electrons, against a measured 1.2 and 2.8 (Supardan and colleagues, 2019)."], "against_photoemission": "This very pair wasn't compared. In the check's Ta₂O₅ on GaN, the insulator's conduction edge over the channel's valence edge is 0.78 eV above one group's measured value, and the barrier for holes is 0.44 eV above one group's measured value. This design may miss by another amount.", "quench_ps": 13.8, "partly_crystallised": false, "strongest_bragg_peak_of_the_cations": 0.284, "barriers_ev": {"electrons": 2.328, "holes": 0.933}, "r2scan_gap_at_one_k_point_ev": 1.884, "largest_force_left_ev_angstrom": 0.47, "structure_from_learned_potential": {"lattice_angstrom": [[9.567, 5.524, 0.0], [-9.567, 5.524, 0.0], [0.0, 0.0, 48.288]], "sites_fractional": [["Ga", 0.0005, 0.4996, 0.5809], ["Ga", 0.1669, 0.8302, 0.581], ["Ga", 0.9915, 0.9986, 0.5814], ["Ga", 0.1579, 0.3266, 0.583], ["Ga", 0.3316, 0.6654, 0.5824], ["Ga", 0.3281, 0.1647, 0.5803], ["Ga", 0.5044, 0.5013, 0.5847], ["Ga", 0.6629, 0.836, 0.579], ["Ga", 0.494, 0.9966, 0.5797], ["Ga", 0.6615, 0.3269, 0.582], ["Ga", 0.8294, 0.6635, 0.5723], ["Ga", 0.8233, 0.1615, 0.579], ["N", 0.1666, 0.6654, 0.5673], ["N", 0.328, 0.9984, 0.5669], ["N", 0.1604, 0.1635, 0.5681], ["N", 0.3303, 0.4946, 0.5706], ["N", 0.4939, 0.83, 0.5667], ["N", 0.498, 0.3327, 0.5689], ["N", 0.6643, 0.6679, 0.5669], ["N", 0.8291, 0.9984, 0.5659], ["N", 0.659, 0.1631, 0.5665], ["N", 0.8296, 0.4955, 0.568], ["N", 0.9989, 0.8328, 0.5686], ["N", 0.995, 0.3304, 0.568], ["Ga", 0.1677, 0.6669, 0.5273], ["Ga", 0.3332, 0.0001, 0.527], ["Ga", 0.1661, 0.1669, 0.5276], ["Ga", 0.3329, 0.4992, 0.5288], ["Ga", 0.4984, 0.8328, 0.5269], ["Ga", 0.5, 0.3337, 0.5281], ["Ga", 0.6636, 0.6665, 0.5262], ["Ga", 0.8329, 0.9998, 0.5265], ["Ga", 0.6654, 0.1659, 0.5268], ["Ga", 0.833, 0.4967, 0.5265], ["Ga", 0.0026, 0.836, 0.5267], ["Ga", 0.0001, 0.3328, 0.5275], ["N", 0.0, 0.5, 0.514], ["N", 0.1667, 0.8333, 0.514], ["N", 0.0, 0.0, 0.514], ["N", 0.1667, 0.3333, 0.514], ["N", 0.3333, 0.6667, 0.514], ["N", 0.3333, 0.1667, 0.514], ["N", 0.5, 0.5, 0.514], ["N", 0.6667, 0.8333, 0.514], ["N", 0.5, 0.0, 0.514], ["N", 0.6667, 0.3333, 0.514], ["N", 0.8333, 0.6667, 0.514], ["N", 0.8333, 0.1667, 0.514], ["Ga", 0.0, 0.5, 0.4735], ["Ga", 0.1667, 0.8333, 0.4735], ["Ga", 0.0, 0.0, 0.4735], ["Ga", 0.1667, 0.3333, 0.4735], ["Ga", 0.3333, 0.6667, 0.4735], ["Ga", 0.3333, 0.1667, 0.4735], ["Ga", 0.5, 0.5, 0.4735], ["Ga", 0.6667, 0.8333, 0.4735], ["Ga", 0.5, 0.0, 0.4735], ["Ga", 0.6667, 0.3333, 0.4735], ["Ga", 0.8333, 0.6667, 0.4735], ["Ga", 0.8333, 0.1667, 0.4735], ["N", 0.1667, 0.6667, 0.4602], ["N", 0.3333, 1.0, 0.4602], ["N", 0.1667, 0.1667, 0.4602], ["N", 0.3333, 0.5, 0.4602], ["N", 0.5, 0.8333, 0.4602], ["N", 0.5, 0.3333, 0.4602], ["N", 0.6667, 0.6667, 0.4602], ["N", 0.8333, 1.0, 0.4602], ["N", 0.6667, 0.1667, 0.4602], ["N", 0.8333, 0.5, 0.4602], ["N", 0.0, 0.8333, 0.4602], ["N", 1.0, 0.3333, 0.4602], ["Ga", 0.1667, 0.6667, 0.4197], ["Ga", 0.3333, 1.0, 0.4197], ["Ga", 0.1667, 0.1667, 0.4197], ["Ga", 0.3333, 0.5, 0.4197], ["Ga", 0.5, 0.8333, 0.4197], ["Ga", 0.5, 0.3333, 0.4197], ["Ga", 0.6667, 0.6667, 0.4197], ["Ga", 0.8333, 1.0, 0.4197], ["Ga", 0.6667, 0.1667, 0.4197], ["Ga", 0.8333, 0.5, 0.4197], ["Ga", 0.0, 0.8333, 0.4197], ["Ga", 1.0, 0.3333, 0.4197], ["N", 0.0, 0.5, 0.4064], ["N", 0.1667, 0.8333, 0.4064], ["N", 0.0, 0.0, 0.4064], ["N", 0.1667, 0.3333, 0.4064], ["N", 0.3333, 0.6667, 0.4064], ["N", 0.3333, 0.1667, 0.4064], ["N", 0.5, 0.5, 0.4064], ["N", 0.6667, 0.8333, 0.4064], ["N", 0.5, 0.0, 0.4064], ["N", 0.6667, 0.3333, 0.4064], ["N", 0.8333, 0.6667, 0.4064], ["N", 0.8333, 0.1667, 0.4064], ["Ga", 0.0, 0.5, 0.3659], ["Ga", 0.1667, 0.8333, 0.3659], ["Ga", 0.0, 0.0, 0.3659], ["Ga", 0.1667, 0.3333, 0.3659], ["Ga", 0.3333, 0.6667, 0.3659], ["Ga", 0.3333, 0.1667, 0.3659], ["Ga", 0.5, 0.5, 0.3659], ["Ga", 0.6667, 0.8333, 0.3659], ["Ga", 0.5, 0.0, 0.3659], ["Ga", 0.6667, 0.3333, 0.3659], ["Ga", 0.8333, 0.6667, 0.3659], ["Ga", 0.8333, 0.1667, 0.3659], ["N", 0.1667, 0.6667, 0.3527], ["N", 0.3333, 1.0, 0.3527], ["N", 0.1667, 0.1667, 0.3527], ["N", 0.3333, 0.5, 0.3527], ["N", 0.5, 0.8333, 0.3527], ["N", 0.5, 0.3333, 0.3527], ["N", 0.6667, 0.6667, 0.3527], ["N", 0.8333, 1.0, 0.3527], ["N", 0.6667, 0.1667, 0.3527], ["N", 0.8333, 0.5, 0.3527], ["N", 0.0, 0.8333, 0.3527], ["N", 1.0, 0.3333, 0.3527], ["H", 0.3333, 1.0, 0.3315], ["H", 0.1667, 0.1667, 0.3315], ["H", 0.3333, 0.5, 0.3315], ["H", 0.5, 0.8333, 0.3315], ["H", 0.6667, 0.6667, 0.3315], ["H", 0.6667, 0.1667, 0.3315], ["H", 0.8333, 0.5, 0.3315], ["H", 0.0, 0.8333, 0.3315], ["H", 1.0, 0.3333, 0.3315], ["Ga", 0.0014, 0.505, 0.9985], ["Ga", 0.1681, 0.8373, 0.0009], ["Ga", 0.9995, 0.0041, 0.0018], ["Ga", 0.1686, 0.3393, 0.9998], ["Ga", 0.3352, 0.6701, 0.0005], ["Ga", 0.3361, 0.1713, 0.0015], ["Ga", 0.5026, 0.509, 0.9994], ["Ga", 0.6681, 0.8369, 0.9994], ["Ga", 0.4979, 0.9999, 0.0013], ["Ga", 0.6667, 0.3411, 0.0007], ["Ga", 0.8394, 0.6721, 0.9973], ["Ga", 0.8367, 0.1719, 0.0008], ["N", 0.1682, 0.6707, 0.0131], ["N", 0.3343, 0.0035, 0.0141], ["N", 0.1679, 0.1719, 0.0134], ["N", 0.3351, 0.5038, 0.0139], ["N", 0.5017, 0.8363, 0.0137], ["N", 0.5005, 0.3402, 0.0131], ["N", 0.6736, 0.6722, 0.0125], ["N", 0.8331, 0.0038, 0.0132], ["N", 0.6671, 0.1713, 0.0131], ["N", 0.8353, 0.5043, 0.0126], ["N", 0.0011, 0.8377, 0.0136], ["N", 0.0007, 0.3387, 0.0132], ["Ga", 0.1669, 0.6668, 0.0536], ["Ga", 0.3333, 0.0001, 0.0542], ["Ga", 0.1669, 0.1678, 0.0539], ["Ga", 0.3338, 0.5003, 0.0538], ["Ga", 0.5003, 0.8333, 0.0539], ["Ga", 0.5003, 0.3348, 0.0538], ["Ga", 0.6684, 0.6674, 0.053], ["Ga", 0.8327, 0.0001, 0.0538], ["Ga", 0.6668, 0.1674, 0.0536], ["Ga", 0.8343, 0.5012, 0.0532], ["Ga", 0.9995, 0.833, 0.0537], ["Ga", 0.0004, 0.3346, 0.0535], ["N", 0.0, 0.5, 0.067], ["N", 0.1667, 0.8333, 0.067], ["N", 0.0, 0.0, 0.067], ["N", 0.1667, 0.3333, 0.067], ["N", 0.3333, 0.6667, 0.067], ["N", 0.3333, 0.1667, 0.067], ["N", 0.5, 0.5, 0.067], ["N", 0.6667, 0.8333, 0.067], ["N", 0.5, 0.0, 0.067], ["N", 0.6667, 0.3333, 0.067], ["N", 0.8333, 0.6667, 0.067], ["N", 0.8333, 0.1667, 0.067], ["Ga", 0.0, 0.5, 0.1076], ["Ga", 0.1667, 0.8333, 0.1076], ["Ga", 0.0, 0.0, 0.1076], ["Ga", 0.1667, 0.3333, 0.1076], ["Ga", 0.3333, 0.6667, 0.1076], ["Ga", 0.3333, 0.1667, 0.1076], ["Ga", 0.5, 0.5, 0.1076], ["Ga", 0.6667, 0.8333, 0.1076], ["Ga", 0.5, 0.0, 0.1076], ["Ga", 0.6667, 0.3333, 0.1076], ["Ga", 0.8333, 0.6667, 0.1076], ["Ga", 0.8333, 0.1667, 0.1076], ["N", 0.1667, 0.6667, 0.1208], ["N", 0.3333, 1.0, 0.1208], ["N", 0.1667, 0.1667, 0.1208], ["N", 0.3333, 0.5, 0.1208], ["N", 0.5, 0.8333, 0.1208], ["N", 0.5, 0.3333, 0.1208], ["N", 0.6667, 0.6667, 0.1208], ["N", 0.8333, 1.0, 0.1208], ["N", 0.6667, 0.1667, 0.1208], ["N", 0.8333, 0.5, 0.1208], ["N", 0.0, 0.8333, 0.1208], ["N", 1.0, 0.3333, 0.1208], ["Ga", 0.1667, 0.6667, 0.1614], ["Ga", 0.3333, 1.0, 0.1614], ["Ga", 0.1667, 0.1667, 0.1614], ["Ga", 0.3333, 0.5, 0.1614], ["Ga", 0.5, 0.8333, 0.1614], ["Ga", 0.5, 0.3333, 0.1614], ["Ga", 0.6667, 0.6667, 0.1614], ["Ga", 0.8333, 1.0, 0.1614], ["Ga", 0.6667, 0.1667, 0.1614], ["Ga", 0.8333, 0.5, 0.1614], ["Ga", 0.0, 0.8333, 0.1614], ["Ga", 1.0, 0.3333, 0.1614], ["N", 0.0, 0.5, 0.1746], ["N", 0.1667, 0.8333, 0.1746], ["N", 0.0, 0.0, 0.1746], ["N", 0.1667, 0.3333, 0.1746], ["N", 0.3333, 0.6667, 0.1746], ["N", 0.3333, 0.1667, 0.1746], ["N", 0.5, 0.5, 0.1746], ["N", 0.6667, 0.8333, 0.1746], ["N", 0.5, 0.0, 0.1746], ["N", 0.6667, 0.3333, 0.1746], ["N", 0.8333, 0.6667, 0.1746], ["N", 0.8333, 0.1667, 0.1746], ["Ga", 0.0, 0.5, 0.2151], ["Ga", 0.1667, 0.8333, 0.2151], ["Ga", 0.0, 0.0, 0.2151], ["Ga", 0.1667, 0.3333, 0.2151], ["Ga", 0.3333, 0.6667, 0.2151], ["Ga", 0.3333, 0.1667, 0.2151], ["Ga", 0.5, 0.5, 0.2151], ["Ga", 0.6667, 0.8333, 0.2151], ["Ga", 0.5, 0.0, 0.2151], ["Ga", 0.6667, 0.3333, 0.2151], ["Ga", 0.8333, 0.6667, 0.2151], ["Ga", 0.8333, 0.1667, 0.2151], ["N", 0.1667, 0.6667, 0.2284], ["N", 0.3333, 1.0, 0.2284], ["N", 0.1667, 0.1667, 0.2284], ["N", 0.3333, 0.5, 0.2284], ["N", 0.5, 0.8333, 0.2284], ["N", 0.5, 0.3333, 0.2284], ["N", 0.6667, 0.6667, 0.2284], ["N", 0.8333, 1.0, 0.2284], ["N", 0.6667, 0.1667, 0.2284], ["N", 0.8333, 0.5, 0.2284], ["N", 0.0, 0.8333, 0.2284], ["N", 1.0, 0.3333, 0.2284], ["H", 0.3333, 1.0, 0.2495], ["H", 0.1667, 0.1667, 0.2495], ["H", 0.3333, 0.5, 0.2495], ["H", 0.5, 0.8333, 0.2495], ["H", 0.6667, 0.6667, 0.2495], ["H", 0.6667, 0.1667, 0.2495], ["H", 0.8333, 0.5, 0.2495], ["H", 0.0, 0.8333, 0.2495], ["H", 1.0, 0.3333, 0.2495], ["O", 0.6236, 0.1979, 0.8224], ["Ta", 0.5103, 0.8315, 0.642], ["O", 0.8915, 0.8967, 0.734], ["O", 0.1743, 0.6643, 0.9204], ["O", 0.1527, 0.7734, 0.7181], ["O", 0.3556, 0.1296, 0.871], ["O", 0.9584, 0.3792, 0.8343], ["Ba", 0.4053, 0.3628, 0.836], ["O", 0.4896, 0.1311, 0.6618], ["O", 0.3341, 0.5284, 0.9182], ["O", 0.96, 0.0637, 0.6717], ["O", 0.7855, 0.1436, 0.7422], ["O", 0.0545, 0.4271, 0.7464], ["O", 0.9476, 0.9907, 0.6182], ["Ta", 0.6999, 0.2071, 0.6489], ["O", 0.6165, 0.3156, 0.7311], ["O", 0.0247, 0.5301, 0.9605], ["Ta", 0.0135, 0.6771, 0.9342], ["Ta", 0.1687, 0.008, 0.8788], ["O", 0.0652, 0.1849, 0.7538], ["O", 0.0091, 0.0138, 0.9626], ["O", 0.505, 0.0133, 0.9628], ["Ba", 0.8993, 0.517, 0.7203], ["O", 0.598, 0.6271, 0.9108], ["O", 0.4757, 0.8349, 0.7911], ["Ba", 0.7067, 0.9338, 0.7088], ["O", 0.3247, 0.1573, 0.9628], ["O", 0.0432, 0.3778, 0.9107], ["O", 0.3448, 0.6828, 0.6208], ["O", 0.19, 0.1319, 0.9142], ["O", 0.8812, 0.6758, 0.9605], ["O", 0.9451, 0.1871, 0.8003], ["O", 0.6141, 0.7269, 0.7449], ["O", 0.2453, 0.0795, 0.7679], ["Ta", 0.5961, 0.7376, 0.8803], ["Ba", 0.3453, 0.4583, 0.6552], ["O", 0.3883, 0.0731, 0.7154], ["O", 0.5552, 0.5297, 0.6204], ["Ta", 0.7829, 0.7712, 0.7621], ["O", 0.7764, 0.8671, 0.8769], ["Ba", 0.9147, 0.1085, 0.9119], ["O", 0.1219, 0.287, 0.6217], ["O", 0.6514, 0.3266, 0.9616], ["O", 0.1654, 0.5413, 0.6701], ["Ba", 0.1263, 0.0666, 0.7119], ["Ta", 0.1661, 0.4926, 0.9367], ["O", 0.2168, 0.9738, 0.6716], ["Ta", 0.5044, 0.6872, 0.9401], ["Ta", 0.6602, 0.1703, 0.949], ["O", 0.8843, 0.2581, 0.66], ["Ba", 0.3453, 0.6306, 0.7519], ["O", 0.8639, 0.146, 0.8617], ["O", 0.1794, 0.8332, 0.6194], ["O", 0.4731, 0.9836, 0.6179], ["O", 0.1586, 0.3569, 0.9626], ["Ta", 0.5193, 0.7303, 0.8147], ["O", 0.5249, 0.814, 0.909], ["O", 0.6869, 0.3061, 0.6187], ["Ba", 0.7767, 0.7179, 0.6457], ["O", 0.7797, 0.5054, 0.8258], ["O", 0.5739, 0.6165, 0.8498], ["O", 0.3283, 0.8261, 0.662], ["O", 0.4954, 0.7963, 0.8511], ["Ta", 0.3218, 0.0051, 0.6398], ["O", 0.3455, 0.6656, 0.9624], ["O", 0.5425, 0.7268, 0.6674], ["O", 0.7979, 0.1336, 0.6165], ["O", 0.3895, 0.556, 0.8024], ["O", 0.6411, 0.8351, 0.6166], ["O", 0.1687, 0.1889, 0.8153], ["Ba", 0.1096, 0.5739, 0.8707], ["O", 0.8228, 0.3428, 0.7788], ["O", 0.6611, 0.1672, 0.9117], ["O", 0.0284, 0.5244, 0.6176], ["O", 0.4187, 0.3347, 0.6919], ["O", 0.8095, 0.6256, 0.7567], ["Ta", 0.313, 0.8858, 0.7008], ["O", 0.6933, 0.766, 0.8004], ["Ta", 0.5242, 0.2536, 0.6985], ["Ta", 0.1595, 0.0152, 0.9459], ["O", 0.309, 0.1377, 0.6182], ["O", 0.439, 0.8529, 0.7192], ["O", 0.0915, 0.8759, 0.9145], ["O", 0.1286, 0.8487, 0.8593], ["O", 0.6491, 0.8288, 0.9616], ["Ta", 0.0994, 0.0873, 0.7829], ["O", 0.9561, 0.9049, 0.7893], ["O", 0.7041, 0.3333, 0.6778], ["O", 0.6345, 0.0092, 0.6604], ["O", 0.5072, 0.5345, 0.9619], ["Ta", 0.7971, 0.3563, 0.8169], ["O", 0.821, 0.1718, 0.9619], ["O", 0.9818, 0.6564, 0.6637], ["O", 0.1759, 0.3691, 0.8551], ["Ba", 0.4524, 0.3585, 0.9239], ["Ta", 0.9372, 0.2595, 0.7635], ["Ta", 0.9544, 0.1476, 0.6393], ["O", 0.9108, 0.5888, 0.9045], ["Ba", 0.5318, 0.1017, 0.7672], ["O", 0.1672, 0.8586, 0.9626], ["Ta", 0.0202, 0.2222, 0.8399], ["Ba", 0.8706, 0.7619, 0.8383], ["O", 0.0588, 0.0691, 0.8613], ["Ta", 0.1248, 0.6456, 0.6472], ["Ba", 0.5476, 0.0419, 0.8667]]}, "structure_after_r2scan": {"lattice_angstrom": [[9.567, 5.524, 0.0], [-9.567, 5.524, 0.0], [0.0, 0.0, 48.288]], "sites_fractional": [["Ga", 0.0034, 0.5013, 0.5814], ["Ga", 0.1707, 0.8319, 0.5814], ["Ga", 0.9954, 0.0022, 0.5822], ["Ga", 0.163, 0.3326, 0.5808], ["Ga", 0.3349, 0.6672, 0.5827], ["Ga", 0.3323, 0.1662, 0.5809], ["Ga", 0.5017, 0.4975, 0.5842], ["Ga", 0.6659, 0.8347, 0.58], ["Ga", 0.4993, 0.999, 0.5802], ["Ga", 0.6643, 0.3275, 0.5822], ["Ga", 0.8327, 0.6658, 0.5732], ["Ga", 0.8272, 0.164, 0.5789], ["N", 0.1694, 0.6671, 0.5675], ["N", 0.332, 0.9995, 0.5674], ["N", 0.1649, 0.1658, 0.5683], ["N", 0.334, 0.4988, 0.5694], ["N", 0.4981, 0.832, 0.5673], ["N", 0.5006, 0.3319, 0.5685], ["N", 0.6653, 0.6658, 0.5674], ["N", 0.8316, 0.9985, 0.5665], ["N", 0.6626, 0.1646, 0.5664], ["N", 0.8327, 0.4975, 0.5682], ["N", 0.0023, 0.8357, 0.5693], ["N", 0.9973, 0.3332, 0.5674], ["Ga", 0.168, 0.667, 0.5275], ["Ga", 0.3338, 0.0004, 0.5273], ["Ga", 0.1668, 0.1669, 0.5277], ["Ga", 0.3337, 0.5002, 0.5284], ["Ga", 0.499, 0.8331, 0.5273], ["Ga", 0.5002, 0.3333, 0.5281], ["Ga", 0.6638, 0.6662, 0.5267], ["Ga", 0.833, 0.9997, 0.5269], ["Ga", 0.6656, 0.1661, 0.5268], ["Ga", 0.8331, 0.497, 0.5269], ["Ga", 0.003, 0.8363, 0.5271], ["Ga", 0.0, 0.3334, 0.5273], ["N", 0.0, 0.5, 0.514], ["N", 0.1667, 0.8333, 0.514], ["N", 0.0, 0.0, 0.514], ["N", 0.1667, 0.3333, 0.514], ["N", 0.3333, 0.6667, 0.514], ["N", 0.3333, 0.1667, 0.514], ["N", 0.5, 0.5, 0.514], ["N", 0.6667, 0.8333, 0.514], ["N", 0.5, 0.0, 0.514], ["N", 0.6667, 0.3333, 0.514], ["N", 0.8333, 0.6667, 0.514], ["N", 0.8333, 0.1667, 0.514], ["Ga", 0.0, 0.5, 0.4735], ["Ga", 0.1667, 0.8333, 0.4735], ["Ga", 0.0, 0.0, 0.4735], ["Ga", 0.1667, 0.3333, 0.4735], ["Ga", 0.3333, 0.6667, 0.4735], ["Ga", 0.3333, 0.1667, 0.4735], ["Ga", 0.5, 0.5, 0.4735], ["Ga", 0.6667, 0.8333, 0.4735], ["Ga", 0.5, 0.0, 0.4735], ["Ga", 0.6667, 0.3333, 0.4735], ["Ga", 0.8333, 0.6667, 0.4735], ["Ga", 0.8333, 0.1667, 0.4735], ["N", 0.1667, 0.6667, 0.4602], ["N", 0.3333, 1.0, 0.4602], ["N", 0.1667, 0.1667, 0.4602], ["N", 0.3333, 0.5, 0.4602], ["N", 0.5, 0.8333, 0.4602], ["N", 0.5, 0.3333, 0.4602], ["N", 0.6667, 0.6667, 0.4602], ["N", 0.8333, 1.0, 0.4602], ["N", 0.6667, 0.1667, 0.4602], ["N", 0.8333, 0.5, 0.4602], ["N", 0.0, 0.8333, 0.4602], ["N", 1.0, 0.3333, 0.4602], ["Ga", 0.1667, 0.6667, 0.4197], ["Ga", 0.3333, 1.0, 0.4197], ["Ga", 0.1667, 0.1667, 0.4197], ["Ga", 0.3333, 0.5, 0.4197], ["Ga", 0.5, 0.8333, 0.4197], ["Ga", 0.5, 0.3333, 0.4197], ["Ga", 0.6667, 0.6667, 0.4197], ["Ga", 0.8333, 1.0, 0.4197], ["Ga", 0.6667, 0.1667, 0.4197], ["Ga", 0.8333, 0.5, 0.4197], ["Ga", 0.0, 0.8333, 0.4197], ["Ga", 1.0, 0.3333, 0.4197], ["N", 0.0, 0.5, 0.4064], ["N", 0.1667, 0.8333, 0.4064], ["N", 0.0, 0.0, 0.4064], ["N", 0.1667, 0.3333, 0.4064], ["N", 0.3333, 0.6667, 0.4064], ["N", 0.3333, 0.1667, 0.4064], ["N", 0.5, 0.5, 0.4064], ["N", 0.6667, 0.8333, 0.4064], ["N", 0.5, 0.0, 0.4064], ["N", 0.6667, 0.3333, 0.4064], ["N", 0.8333, 0.6667, 0.4064], ["N", 0.8333, 0.1667, 0.4064], ["Ga", 0.0, 0.5, 0.3659], ["Ga", 0.1667, 0.8333, 0.3659], ["Ga", 0.0, 0.0, 0.3659], ["Ga", 0.1667, 0.3333, 0.3659], ["Ga", 0.3333, 0.6667, 0.3659], ["Ga", 0.3333, 0.1667, 0.3659], ["Ga", 0.5, 0.5, 0.3659], ["Ga", 0.6667, 0.8333, 0.3659], ["Ga", 0.5, 0.0, 0.3659], ["Ga", 0.6667, 0.3333, 0.3659], ["Ga", 0.8333, 0.6667, 0.3659], ["Ga", 0.8333, 0.1667, 0.3659], ["N", 0.1667, 0.6667, 0.3527], ["N", 0.3333, 1.0, 0.3527], ["N", 0.1667, 0.1667, 0.3527], ["N", 0.3333, 0.5, 0.3527], ["N", 0.5, 0.8333, 0.3527], ["N", 0.5, 0.3333, 0.3527], ["N", 0.6667, 0.6667, 0.3527], ["N", 0.8333, 1.0, 0.3527], ["N", 0.6667, 0.1667, 0.3527], ["N", 0.8333, 0.5, 0.3527], ["N", 0.0, 0.8333, 0.3527], ["N", 1.0, 0.3333, 0.3527], ["H", 0.3333, 1.0, 0.3315], ["H", 0.1667, 0.1667, 0.3315], ["H", 0.3333, 0.5, 0.3315], ["H", 0.5, 0.8333, 0.3315], ["H", 0.6667, 0.6667, 0.3315], ["H", 0.6667, 0.1667, 0.3315], ["H", 0.8333, 0.5, 0.3315], ["H", 0.0, 0.8333, 0.3315], ["H", 1.0, 0.3333, 0.3315], ["Ga", 0.9999, 0.5016, 0.9986], ["Ga", 0.1668, 0.8337, 0.0012], ["Ga", 0.9988, 0.0006, 0.0014], ["Ga", 0.1666, 0.3363, 0.9998], ["Ga", 0.3338, 0.6663, 1.0], ["Ga", 0.3343, 0.1675, 0.0017], ["Ga", 0.501, 0.5044, 0.9994], ["Ga", 0.6651, 0.8315, 0.9992], ["Ga", 0.4969, 0.9967, 0.0012], ["Ga", 0.666, 0.3362, 0.0001], ["Ga", 0.8381, 0.6687, 0.9975], ["Ga", 0.8356, 0.1677, 0.0006], ["N", 0.1671, 0.667, 0.0131], ["N", 0.3336, 0.0004, 0.0142], ["N", 0.1666, 0.169, 0.0134], ["N", 0.3339, 0.5005, 0.0138], ["N", 0.4998, 0.8326, 0.0136], ["N", 0.5002, 0.3362, 0.0129], ["N", 0.6719, 0.6681, 0.0126], ["N", 0.8316, 0.9993, 0.0129], ["N", 0.6665, 0.1677, 0.0131], ["N", 0.8336, 0.5005, 0.0125], ["N", 0.0001, 0.8348, 0.0137], ["N", 0.9986, 0.3353, 0.0133], ["Ga", 0.1669, 0.6664, 0.0534], ["Ga", 0.3333, 0.9998, 0.0542], ["Ga", 0.1666, 0.1675, 0.0538], ["Ga", 0.3336, 0.5001, 0.0536], ["Ga", 0.4999, 0.8328, 0.0537], ["Ga", 0.5004, 0.3345, 0.0536], ["Ga", 0.6681, 0.6669, 0.0529], ["Ga", 0.8326, 0.9995, 0.0536], ["Ga", 0.6668, 0.1671, 0.0536], ["Ga", 0.8339, 0.5007, 0.053], ["Ga", 0.9993, 0.8328, 0.0537], ["Ga", 1.0, 0.3342, 0.0535], ["N", 0.0, 0.5, 0.067], ["N", 0.1667, 0.8333, 0.067], ["N", 0.0, 0.0, 0.067], ["N", 0.1667, 0.3333, 0.067], ["N", 0.3333, 0.6667, 0.067], ["N", 0.3333, 0.1667, 0.067], ["N", 0.5, 0.5, 0.067], ["N", 0.6667, 0.8333, 0.067], ["N", 0.5, 0.0, 0.067], ["N", 0.6667, 0.3333, 0.067], ["N", 0.8333, 0.6667, 0.067], ["N", 0.8333, 0.1667, 0.067], ["Ga", 0.0, 0.5, 0.1076], ["Ga", 0.1667, 0.8333, 0.1076], ["Ga", 0.0, 0.0, 0.1076], ["Ga", 0.1667, 0.3333, 0.1076], ["Ga", 0.3333, 0.6667, 0.1076], ["Ga", 0.3333, 0.1667, 0.1076], ["Ga", 0.5, 0.5, 0.1076], ["Ga", 0.6667, 0.8333, 0.1076], ["Ga", 0.5, 0.0, 0.1076], ["Ga", 0.6667, 0.3333, 0.1076], ["Ga", 0.8333, 0.6667, 0.1076], ["Ga", 0.8333, 0.1667, 0.1076], ["N", 0.1667, 0.6667, 0.1208], ["N", 0.3333, 1.0, 0.1208], ["N", 0.1667, 0.1667, 0.1208], ["N", 0.3333, 0.5, 0.1208], ["N", 0.5, 0.8333, 0.1208], ["N", 0.5, 0.3333, 0.1208], ["N", 0.6667, 0.6667, 0.1208], ["N", 0.8333, 1.0, 0.1208], ["N", 0.6667, 0.1667, 0.1208], ["N", 0.8333, 0.5, 0.1208], ["N", 0.0, 0.8333, 0.1208], ["N", 1.0, 0.3333, 0.1208], ["Ga", 0.1667, 0.6667, 0.1614], ["Ga", 0.3333, 1.0, 0.1614], ["Ga", 0.1667, 0.1667, 0.1614], ["Ga", 0.3333, 0.5, 0.1614], ["Ga", 0.5, 0.8333, 0.1614], ["Ga", 0.5, 0.3333, 0.1614], ["Ga", 0.6667, 0.6667, 0.1614], ["Ga", 0.8333, 1.0, 0.1614], ["Ga", 0.6667, 0.1667, 0.1614], ["Ga", 0.8333, 0.5, 0.1614], ["Ga", 0.0, 0.8333, 0.1614], ["Ga", 1.0, 0.3333, 0.1614], ["N", 0.0, 0.5, 0.1746], ["N", 0.1667, 0.8333, 0.1746], ["N", 0.0, 0.0, 0.1746], ["N", 0.1667, 0.3333, 0.1746], ["N", 0.3333, 0.6667, 0.1746], ["N", 0.3333, 0.1667, 0.1746], ["N", 0.5, 0.5, 0.1746], ["N", 0.6667, 0.8333, 0.1746], ["N", 0.5, 0.0, 0.1746], ["N", 0.6667, 0.3333, 0.1746], ["N", 0.8333, 0.6667, 0.1746], ["N", 0.8333, 0.1667, 0.1746], ["Ga", 0.0, 0.5, 0.2151], ["Ga", 0.1667, 0.8333, 0.2151], ["Ga", 0.0, 0.0, 0.2151], ["Ga", 0.1667, 0.3333, 0.2151], ["Ga", 0.3333, 0.6667, 0.2151], ["Ga", 0.3333, 0.1667, 0.2151], ["Ga", 0.5, 0.5, 0.2151], ["Ga", 0.6667, 0.8333, 0.2151], ["Ga", 0.5, 0.0, 0.2151], ["Ga", 0.6667, 0.3333, 0.2151], ["Ga", 0.8333, 0.6667, 0.2151], ["Ga", 0.8333, 0.1667, 0.2151], ["N", 0.1667, 0.6667, 0.2284], ["N", 0.3333, 1.0, 0.2284], ["N", 0.1667, 0.1667, 0.2284], ["N", 0.3333, 0.5, 0.2284], ["N", 0.5, 0.8333, 0.2284], ["N", 0.5, 0.3333, 0.2284], ["N", 0.6667, 0.6667, 0.2284], ["N", 0.8333, 1.0, 0.2284], ["N", 0.6667, 0.1667, 0.2284], ["N", 0.8333, 0.5, 0.2284], ["N", 0.0, 0.8333, 0.2284], ["N", 1.0, 0.3333, 0.2284], ["H", 0.3333, 1.0, 0.2495], ["H", 0.1667, 0.1667, 0.2495], ["H", 0.3333, 0.5, 0.2495], ["H", 0.5, 0.8333, 0.2495], ["H", 0.6667, 0.6667, 0.2495], ["H", 0.6667, 0.1667, 0.2495], ["H", 0.8333, 0.5, 0.2495], ["H", 0.0, 0.8333, 0.2495], ["H", 1.0, 0.3333, 0.2495], ["O", 0.6358, 0.2349, 0.8157], ["Ta", 0.5189, 0.8176, 0.6433], ["O", 0.9505, 0.9554, 0.7421], ["O", 0.1631, 0.6501, 0.9194], ["O", 0.2031, 0.783, 0.7196], ["O", 0.3691, 0.1266, 0.8711], ["O", 0.9386, 0.3314, 0.8334], ["Ba", 0.3959, 0.3655, 0.8366], ["O", 0.5069, 0.1229, 0.6644], ["O", 0.3247, 0.5133, 0.9188], ["O", 0.0697, 0.159, 0.67], ["O", 0.8843, 0.2075, 0.7324], ["O", 0.1275, 0.4731, 0.7474], ["O", 0.9683, 0.0139, 0.6193], ["Ta", 0.7024, 0.1931, 0.6466], ["O", 0.6521, 0.3158, 0.7308], ["O", 0.0196, 0.523, 0.9605], ["Ta", 0.0068, 0.6684, 0.9339], ["Ta", 0.1832, 0.9999, 0.8789], ["O", 0.1421, 0.2327, 0.7544], ["O", 0.0108, 0.0074, 0.9624], ["O", 0.5044, 0.0059, 0.9628], ["Ba", 0.946, 0.524, 0.7199], ["O", 0.5849, 0.6039, 0.9099], ["O", 0.5116, 0.8546, 0.7923], ["Ba", 0.7547, 0.974, 0.7085], ["O", 0.3238, 0.1491, 0.9633], ["O", 0.0315, 0.3638, 0.9103], ["O", 0.3467, 0.682, 0.621], ["O", 0.1962, 0.1218, 0.9137], ["O", 0.8786, 0.6714, 0.9608], ["O", 0.9692, 0.1764, 0.7951], ["O", 0.6656, 0.7663, 0.7416], ["O", 0.2554, 0.0646, 0.7678], ["Ta", 0.6105, 0.7348, 0.8812], ["Ba", 0.329, 0.4402, 0.6578], ["O", 0.4063, 0.0945, 0.715], ["O", 0.5283, 0.4996, 0.6206], ["Ta", 0.8198, 0.7897, 0.7622], ["O", 0.7949, 0.8489, 0.8835], ["Ba", 0.9209, 0.0973, 0.9108], ["O", 0.1316, 0.3161, 0.619], ["O", 0.652, 0.3147, 0.9612], ["O", 0.1651, 0.5394, 0.6704], ["Ba", 0.1693, 0.0989, 0.7125], ["Ta", 0.1563, 0.4804, 0.936], ["O", 0.2384, 0.9794, 0.6722], ["Ta", 0.4956, 0.6697, 0.9397], ["Ta", 0.6598, 0.1584, 0.9479], ["O", 0.8761, 0.232, 0.663], ["Ba", 0.3931, 0.6658, 0.7511], ["O", 0.8563, 0.0968, 0.8567], ["O", 0.1953, 0.8388, 0.6198], ["O", 0.4962, 0.998, 0.6188], ["O", 0.1481, 0.3481, 0.9629], ["Ta", 0.5452, 0.7383, 0.8152], ["O", 0.5301, 0.8024, 0.9092], ["O", 0.6878, 0.3096, 0.619], ["Ba", 0.7227, 0.604, 0.6532], ["O", 0.8673, 0.5376, 0.8272], ["O", 0.5915, 0.6219, 0.8488], ["O", 0.3437, 0.8264, 0.6623], ["O", 0.5346, 0.8159, 0.8513], ["Ta", 0.3372, 0.0074, 0.6399], ["O", 0.3395, 0.6541, 0.962], ["O", 0.5378, 0.7052, 0.6683], ["O", 0.8105, 0.1491, 0.6164], ["O", 0.4012, 0.5699, 0.8038], ["O", 0.6468, 0.8198, 0.6173], ["O", 0.176, 0.1662, 0.8143], ["Ba", 0.0742, 0.5513, 0.8695], ["O", 0.8843, 0.3698, 0.7759], ["O", 0.6613, 0.1531, 0.9105], ["O", 0.0278, 0.5322, 0.6182], ["O", 0.4838, 0.3793, 0.6906], ["O", 0.8502, 0.6524, 0.7507], ["Ta", 0.3494, 0.9082, 0.7004], ["O", 0.7077, 0.7534, 0.7982], ["Ta", 0.5603, 0.2693, 0.6981], ["Ta", 0.1606, 0.0066, 0.9459], ["O", 0.3236, 0.1415, 0.619], ["O", 0.4932, 0.9024, 0.7186], ["O", 0.0932, 0.866, 0.9147], ["O", 0.1434, 0.8382, 0.8607], ["O", 0.6388, 0.8107, 0.9619], ["Ta", 0.1067, 0.0782, 0.7802], ["O", 0.9731, 0.8969, 0.7925], ["O", 0.7237, 0.3424, 0.6741], ["O", 0.6438, 0.9944, 0.6599], ["O", 0.5018, 0.519, 0.9618], ["Ta", 0.825, 0.3706, 0.8122], ["O", 0.8181, 0.1592, 0.9618], ["O", 0.9961, 0.6634, 0.6653], ["O", 0.1619, 0.3435, 0.8531], ["Ba", 0.4624, 0.3446, 0.9237], ["Ta", 0.0057, 0.2957, 0.7602], ["Ta", 0.9837, 0.1711, 0.6389], ["O", 0.8967, 0.5754, 0.9053], ["Ba", 0.5129, 0.0954, 0.7681], ["O", 0.166, 0.8501, 0.963], ["Ta", 0.0183, 0.1911, 0.8364], ["Ba", 0.8889, 0.7694, 0.84], ["O", 0.0686, 0.053, 0.8606], ["Ta", 0.1347, 0.6507, 0.6475], ["Ba", 0.5824, 0.0644, 0.8608]]}, "definitions": "The barrier for holes is the channel's valence edge less the insulator's, and that for electrons is the insulator's conduction edge less the channel's. By our own rule, the glass's valence edge passes over one filled level for every 20 anions, which in oxides usually puts it 0.2 to 0.7 eV under the highest, and with nitrogen can put it further. Its conduction edge passes over up to as many empty levels that are spread over fewer than ten atoms.", "run_times": ["r²SCAN and HSE06 on the channel's crystal (4 atoms): 11 s on 16 vCPUs (Intel Xeon).", "melt, quench and vibrations of the glass with PET-MAD, 6 runs (96 atoms): 1,093 to 2,024 s each on 4 vCPUs (AMD EPYC, Intel Xeon).", "r²SCAN relaxation of the glass in the DFT code, 6 runs (96 atoms): 195 to 939 s each on 16 vCPUs (AMD EPYC, Intel Xeon).", "levels of the glass in the DFT code, once with HSE06 and twice with dielectric-dependent PBE0, 6 runs (96 atoms): 274 to 909 s each on 16 vCPUs (AMD EPYC, Intel Xeon).", "melt and quench of the insulator on the channel with PET-MAD, 10 runs (273 atoms): 999 to 2,348 s each on 16 vCPUs (AMD EPYC, Intel Xeon).", "r²SCAN relaxation of the stack in the DFT code, 10 runs (363 atoms): 420 to 956 s each on 16 vCPUs (AMD EPYC, Intel Xeon)."]}